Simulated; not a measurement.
{"formula": "HfS2Cl2", "space_group": "C2/m", "property": "relaxed structure and formation energy", "method": {"name": "r²SCAN+rVV10", "program": "dft", "known_error": "On layered crystals in our tests, it missed measured formation enthalpies by 0.08 eV per atom and volumes by 1.9% on average. Its competing phases and elements may have used any of our builds. Put on one zero, their energies agreed within 0.13 meV per atom in nine of ten, but about one magnetic run in fifty ended in another state."}, "notes": ["A learned potential took the relaxation's first steps, and DFT finished it. No distortion of lower symmetry was looked for, except any that an order of spins or orbitals brings, so the crystal may be unstable against one.", "The values with spin–orbit coupling rest on a further run, with no atom moved. All the others leave it out.", "The hull is built from a list of measured and predicted phases of these elements, in the same method. Most of those were relaxed by a learned potential and then loosely by DFT, which in a few left the potential's cell as it was.", "In our tests the cohesive energies of 22 transition metals missed by 0.4 eV per atom on average, and a compound carries its elements' errors in proportion.", "A label such as S1 counts that element's sites, in the structure's order.", "The formation energy is relative to hcp Hf, orthorhombic S₈ and Cl₂ molecules.", "Our list of phases has no other structure of this formula, so none was compared.", "The gap in r²SCAN+rVV10 is typically 20 to 30% too narrow, by our tests."], "structure": {"cell": {"a": 6.326, "b": 11.797, "c": 6.592, "beta": 111.3}, "sites": [["Hf", "4g", 0, 0.1431, 0], ["S", "4i", 0.1431, 0, 0.3237], ["S", "4i", 0.3308, 0, 0.1235], ["Cl", "8j", 0.2265, 0.213, 0.76]], "relaxed_in": "r²SCAN+rVV10", "before_relaxation": {"source": "a calculated one from the Open Quantum Materials Database", "space_group": "C2/m", "cell": {"a": 6.389, "b": 11.803, "c": 7.13, "beta": 111.61}, "sites": [["Hf", "4g", 0, 0.1435, 0], ["S", "4i", 0.1456, 0, 0.2997], ["S", "4i", 0.3279, 0, 0.1119], ["Cl", "8j", 0.2212, 0.2133, 0.7753]]}}, "values": {"formation_energy_eV_per_atom": -1.63, "energy_above_hull_meV_per_atom": 12, "cohesive_energy_eV_per_atom": 4.72, "band_gap_eV": 1.85, "gap_is_direct": true, "least_direct_gap_eV": 1.85, "density_g_per_cm3": 4.54, "volume_Å3_per_atom": 22.92, "magnetic_order": "none", "formation_energy_with_spin_orbit_eV_per_atom": -1.626, "band_gap_with_spin_orbit_eV": 1.85, "least_direct_gap_with_spin_orbit_eV": 1.85, "dimensions_of_bonding": 2, "is_polar": false, "nearest_neighbours_Å": {"S–S": 2.07, "Hf–Cl": 2.53}, "neighbours": {"Hf": "4 Cl (2 at 2.53 and 2 at 2.62 Å) and 4 S (2 at 2.58 and 2 at 2.61 Å)", "S1": "1 S at 2.07 Å and 2 Hf at 2.61 Å", "S2": "1 S at 2.07 Å and 2 Hf at 2.58 Å", "Cl": "2 Hf at 2.53 and 2.62 Å (103° apart)"}, "shortest_distances_of_other_pairs_Å": {"Hf–Hf": 3.38}, "lowest_mixture_of_other_formulas": [{"formula": "HfCl4", "space_group": "P2/c", "share_of_atoms": 0.5, "formation_energy_eV_per_atom": -2.168, "structure_is_from": "the Materials Project"}, {"formula": "HfS3", "space_group": "P2_1/m", "share_of_atoms": 0.4, "formation_energy_eV_per_atom": -1.393, "structure_is_from": "the Materials Project"}, {"formula": "S", "share_of_atoms": 0.1}], "energy_above_that_mixture_meV_per_atom": 12}, "notes_on_the_results": {"notes": ["Through its 4 S and 4 Cl, Hf shares a face with 1 Hf, and edges with 2 Hf.", "The strongest bonds, judged by their lengths, form layers, and the shortest contact between those is S–S at 3.43 Å.", "No moments survive from a start with parallel spins.", "The band gap is direct, at a point near k = (0.53, 0, −0.58). The valence bands are as high at a point near k = (0.4, 0, −0.43), to within 0.01 eV. Here k is in the reciprocal axes of the conventional cell."]}, "run_times": {"relaxation_and_ground_state": ["The learned potential PET-MAD, first guess at the structure, which DFT may not use (10 atoms): 21 s on 4 vCPUs (AMD EPYC).", "r²SCAN+rVV10 single point, 2 runs (10 atoms): 9 s (40 k-points) and 19 s (36 k-points, spin-polarised) on 4 vCPUs.", "r²SCAN+rVV10 relaxation, 2 runs (10 atoms): 8 s (192 k-points, 2 steps) and 9 s (36 k-points, 9 steps) on 16 vCPUs.", "r²SCAN+rVV10 single point with band energies (10 atoms, 40 k-points, bands at 99 k-points): 7 s on 16 vCPUs (AMD EPYC).", "r²SCAN+rVV10 single point with band energies (10 atoms, 40 k-points, bands at 23 k-points): 13 s on 4 vCPUs (AMD EPYC).", "r²SCAN+rVV10+SOC single point with band energies (10 atoms, 40 k-points, bands at 14 k-points): 9 s on 16 vCPUs (AMD EPYC).", "Together these used 13 vCPU-minutes."]}}